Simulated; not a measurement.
{"formula": "Li2SrCeCl8", "space_group": "P2/m", "property": "effective masses", "method": {"name": "r²SCAN+rVV10 without spin–orbit coupling or phonons, as the bare bands' conductivity masses, averaged over each edge's carriers at 300 K", "program": "The DFT code and BoltzTraP2 26.3.1"}, "notes": ["A carrier's mass is the harmonic mean over directions.", "The distance to the next band is the least at one k-point, among the states within 0.1 eV of the edge.", "A density-of-states mass gives the effective density of states at 300 K, and can lie under the conductivity mass where a band isn't parabolic.", "Values are capped at 50 mₑ. A heavier mass is only rough, and the interpolation's noise can make it far too light.", "Coordinates of k are in the reciprocal axes of the conventional cell.", "The remaining notes are on the crystal's structure and ground state.", "The gap of a halide in r²SCAN+rVV10 is typically 25 to 35% too narrow, by our tests."], "caution": "Some of these results are doubtful; see the notes after them.", "values": {"electron_mass_mₑ": "over 50", "electron_masses_by_direction_mₑ": {"at 17° from the normal to the bc plane": "over 50", "at 17° from c": "over 50", "along b": "over 50"}, "electron_density_of_states_mass_mₑ": 37, "effective_density_of_conduction_states_at_300_K_per_cm3": 5.6e+21, "conduction_bottom_at": "zone-boundary point k = (0.5, 0.5, −0.5)", "distance_to_the_next_conduction_band_eV": 0.09, "hole_mass_mₑ": 14, "hole_masses_by_direction_mₑ": {"at 12° from a": 6.0, "at 12° from the normal to the ab plane": 20, "along b": "over 50"}, "hole_density_of_states_mass_mₑ": 15, "effective_density_of_valence_states_at_300_K_per_cm3": 1.5e+21, "valence_top_at": "near k = (0.42, 0.5, −0.27)", "distance_to_the_next_valence_band_eV": 0.15}, "structure": {"cell": {"a": 6.056, "b": 8.57, "c": 6.131, "beta": 93.41}, "sites": [["Li", "2i", 0, 0.1969, 0], ["Sr", "1g", 0.5, 0, 0.5], ["Ce", "1h", 0.5, 0.5, 0.5], ["Cl", "2m", 0.2149, 0, 0.8428], ["Cl", "2n", 0.2413, 0.5, 0.8166], ["Cl", "4o", 0.2561, 0.2698, 0.3179]], "relaxed_in": "r²SCAN+rVV10", "starting_structure": "a calculated one from the Alexandria database"}, "ground_state": {"method": "r²SCAN+rVV10", "program": "dft", "energy_above_hull_meV_per_atom": 73, "magnetic_order": "none"}, "notes_on_the_results": {"notes": ["The conduction band comes within 0.02 eV of its bottom at a point near k = (0.42, 0.5, −0.27) too.", "Electrons, whose edge lies at the zone-boundary point k = (0.5, 0.5, −0.5): 2500 mₑ at 17° from the normal to the bc plane, 4200 at 17° from c and 5200 along b, with a harmonic mean of 3600. Their band comes within 0.02 eV of that edge at a point near k = (0.42, 0.5, −0.27), where the gap counts as direct. Their density-of-states mass, with all bands and valleys, is 36.6 mₑ. At the edge's own wavevector, the next band lies 0.12 eV higher. Among the states within 0.1 eV of the edge, that vertical distance falls to about 0.09 eV.", "Holes, whose edge lies at a point near k = (0.42, 0.5, −0.27): 6.05 mₑ at 12° from a, 20.5 at 12° from the normal to the ab plane and 130 along b, with a harmonic mean of 13.5. Their density-of-states mass, with all bands and valleys, is 15.3 mₑ. At the edge's own wavevector, the next band lies 0.43 eV lower. Among the states within 0.1 eV of the edge, that vertical distance falls to about 0.15 eV.", "The gap of these bands, 1.30 eV, is well under HSE06's with spin–orbit coupling, 2.46, so their edges may be other states than the real ones, or have other shapes.", "The conduction band may be cerium's 4f, which r²SCAN misplaces."], "on_the_method": {"known_error": "We have no test on bands as narrow as its electrons' and holes', whose masses depend strongly on the functional, and whose real carriers often hop as small polarons."}}, "run_times": {"this_property": ["r²SCAN+rVV10 single point with band energies, 5 runs (12 atoms, 36 k-points): from 11 s (bands at 265 k-points) to 25 s (bands at 320 k-points) on 16 vCPUs (Intel Xeon), summing to 80 s.", "r²SCAN+rVV10 single point with band energies (12 atoms, 36 k-points, bands at 2 k-points): 10 s on 4 vCPUs (AMD EPYC).", "BoltzTraP2, band interpolation and Boltzmann transport (12 atoms, 10 bands, 577 irreducible k-points): 5 s on 4 vCPUs (AMD EPYC).", "Together these used 22 vCPU-minutes."]}}